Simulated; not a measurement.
{"formula": "Tb2TeSe2", "space_group": "Immm", "property": "relaxed structure and formation energy", "method": {"name": "r²SCAN+rVV10", "program": "our DFT code"}, "notes": ["A learned potential took the relaxation's first steps, and DFT finished it. No distortion of lower symmetry was looked for, except any that an order of spins or orbitals brings, so the crystal may be unstable against one.", "The values with spin–orbit coupling rest on a further run, with no atom moved. All the others leave it out. In our tests on six compounds, our DFT code and VASP differed by 0.01 eV per atom on average in the coupling's effect on the formation energy.", "The hull is built from a list of measured and predicted phases of these elements, in the same method. Most of those were relaxed by a learned potential and then loosely by DFT, which in a few left the potential's cell as it was.", "Our list of phases has no other structure of this formula, so none was compared.", "Tb is calculated as trivalent, with its 4f electrons held in the core, so their moment and levels are left out. Its PAW file is pslibrary's, regenerated with an added f projector that was set by agreement with VASP.", "Holding 4f in the core leaves false steps in formation energy from one lanthanide to the next. The energy above the hull mostly cancels these steps. A frozen 4f shell overstates the lanthanides' contraction. In our r²SCAN tests against measured cells, insulators' volumes were typically 2% too large with Pr or Nd and 1 to 2% too small with Dy to Tm, against 0.5% too large with Y, La or Lu.", "The gap in r²SCAN+rVV10 is typically 20 to 30% too narrow, by our tests.", "With spin–orbit coupling a gap in r²SCAN+rVV10 is usually too narrow, so it needn't be nearer the real one than the gap without.", "Its values with spin–orbit coupling are our DFT code's without it, plus the changes that VASP finds in r²SCAN, since our DFT code can't add it with our PAW files that hold 4f electrons in the core."], "structure": {"cell": {"a": 4.233, "b": 5.641, "c": 13.335}, "sites": [["Tb", "4i", 0, 0, 0.1658], ["Te", "2b", 0, 0.5, 0.5], ["Se", "4j", 0.5, 0, 0.3095]], "relaxed_in": "r²SCAN+rVV10", "before_relaxation": {"source": "a calculated one, made by putting other elements into a structure from the Materials Project or the Crystallography Open Database and relaxing it with the learned potential PET-OMat", "space_group": "Immm", "cell": {"a": 4.25, "b": 5.684, "c": 13.604}, "sites": [["Tb", "4i", 0, 0, 0.165], ["Te", "2b", 0, 0.5, 0.5], ["Se", "4j", 0.5, 0, 0.307]]}}, "values": {"formation_energy_eV_per_atom": -2.012, "energy_above_hull_meV_per_atom": 24, "band_gap_eV": 1.67, "gap_is_direct": false, "least_direct_gap_eV": 2.06, "density_g_per_cm3": 6.29, "volume_Å3_per_atom": 31.84, "magnetic_order_without_4f_moments": "none", "formation_energy_with_spin_orbit_eV_per_atom": -2.001, "band_gap_with_spin_orbit_eV": 1.49, "least_direct_gap_with_spin_orbit_eV": 1.98, "dimensions_of_bonding": 3, "is_polar": false, "nearest_neighbours_Å": {"Tb–Se": 2.84, "Tb–Te": 3.06}, "neighbours": {"Tb": "4 Se (2 at 2.84 and 2 at 2.85 Å) and 2 Te at 3.06 Å [TbSe₄Te₂ octahedron, angles 86 to 96°]", "Te": "4 Tb at 3.06 Å", "Se": "4 Tb (2 at 2.84 and 2 at 2.85 Å)"}, "lowest_mixture_of_other_formulas": [{"formula": "Tb2Se3", "space_group": "Pnma", "share_of_atoms": 0.667, "formation_energy_eV_per_atom": -2.213, "structure_is_from": "the Materials Project"}, {"formula": "Tb2Te3", "space_group": "Fddd", "share_of_atoms": 0.333, "formation_energy_eV_per_atom": -1.684, "structure_is_from": "the Materials Project"}], "energy_above_that_mixture_meV_per_atom": 24}, "notes_on_the_results": {"notes": ["Through its 2 Te and 4 Se, Tb shares edges with 7 Tb, and corners with 4 Tb (Tb–Se/Te–Tb 167 to 180°).", "The formation energy is relative to hcp Tb (taken without spin, though weak 5d moments would lower that metal by about 20 meV per atom in r²SCAN with 4f frozen), trigonal Te and trigonal Se.", "The relaxed crystal is itself among the listed phases, one built by analogy with a form of Tb₂TeS₂.", "No moments survive from a start with parallel spins.", "The band gap is indirect, from Γ to the zone-boundary point k = (0, 0, 1). The least direct gap lies at the zone-boundary point k = (0, 0.5, 0.5). Here k is in the reciprocal axes of the conventional cell.", "In VASP's r²SCAN, the gap with spin–orbit coupling is 1.54 eV, against 1.72 eV without it. Its band edges weren't searched for again with spin–orbit coupling, so its gap with that may be too wide."], "on_the_method": {"known_error": "On compounds with a large volume per atom in our tests, it missed measured formation enthalpies by 0.06 eV per atom and volumes by 1.7% on average. Its competing phases and elements may have used any of our builds. Put on one zero, their energies agreed within 0.13 meV per atom in nine of ten, but about one magnetic run in fifty ended in another state."}}, "run_times": {"relaxation_and_ground_state": ["Our DFT code, r²SCAN+rVV10 single point, 2 runs (5 atoms): 16 s (240 k-points) and 18 s (64 k-points, spin-polarised) on 4 vCPUs (Intel Xeon).", "Our DFT code, r²SCAN+rVV10 relaxation (5 atoms, 64 k-points, 5 steps): 14 s on 4 vCPUs (Intel Xeon).", "Our DFT code, r²SCAN+rVV10 single point with band energies, 2 runs (5 atoms, 64 k-points): 8 s (bands at 13 k-points) and 17 s (bands at 78 k-points) on 4 vCPUs (Intel Xeon)."]}}